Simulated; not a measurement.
{"material": "amorphous Fe₈₃B₁₀Si₇", "nominal_atomic_percent": {"B": 10.0, "Fe": 83.0, "Si": 7.0}, "how_its_cells_were_made": "The learned potential PET-OMat-S 1.0 cooled 4 melts of about 100 atoms (starting temperature 2500 to 2700 K) at 68 to 220 K/ps, with its pressure corrected to DFT's, to 45% of their starting temperature, and then to 300 K in a few ps. VASP, in r²SCAN at one k-point, with collinear spin from a ferromagnetic start, then relaxed each glass's atoms and volume at 0 K. So fast a quench leaves more disorder than a real glass has, and the composition may really crystallise or unmix.", "cell": "Number 4 of 4. One cell's values scatter about the glass's.", "atoms_in_the_cell": {"B": 10, "Fe": 83, "Si": 7}, "structure": {"method": "A learned potential's quench, relaxed in r²SCAN by VASP.", "cubic_cell_side_angstrom": 10.426, "positions_angstrom": {"B": [[8.48, 5.62, 3.69], [2.11, 2.49, 0.06], [3.82, 9.4, 2.73], [3.98, 0.22, 6.03], [9.54, 4.18, 3.54], [3.12, 4.54, 2.54], [9.29, 7.14, 0.73], [8.22, 8.52, 8.42], [8.24, 1.88, 1.79], [0.79, 5.84, 6.85]], "Fe": [[8.04, 8.95, 0.13], [6.75, 1.44, 3.55], [5.6, 0.29, 10.06], [6.91, 7.39, 6.99], [1.66, 9.16, 9.9], [5.81, 8.49, 9.03], [9.69, 10.28, 8.87], [9.44, 5.35, 9.74], [5.01, 3.81, 8.57], [6.28, 9.74, 1.9], [2.79, 8.95, 5.85], [7.99, 7.64, 2.42], [10.41, 8.92, 1.36], [9.63, 9.02, 3.87], [10.41, 6.88, 2.96], [6.24, 4.42, 0.34], [2.58, 2.92, 8.55], [2.55, 7.83, 1.74], [4.4, 2.58, 0.06], [2.48, 1.5, 6.36], [1.43, 3.81, 6.61], [6.48, 5.57, 2.45], [10.08, 7.88, 9.37], [3.27, 7.1, 9.84], [0.66, 7.65, 5.59], [8.34, 1.89, 7.64], [7.69, 6.82, 9.57], [4.41, 0.98, 2.13], [0.94, 6.43, 0.59], [2.76, 0.61, 4.06], [1.1, 5.22, 8.81], [4.18, 9.09, 0.59], [5.12, 7.8, 2.97], [7.14, 10.31, 8.21], [2.35, 6.44, 3.66], [5.46, 9.4, 6.61], [7.91, 5.16, 5.96], [0.07, 1.53, 6.82], [0.44, 1.1, 0.49], [8.56, 10.39, 2.25], [9.34, 6.67, 7.44], [8.83, 9.41, 6.54], [0.53, 2.58, 4.54], [4.45, 5.37, 4.08], [4.17, 6.03, 1.58], [9.64, 4.15, 7.29], [2.75, 5.89, 5.95], [5.41, 5.39, 6.54], [4.92, 3.48, 2.49], [3.29, 5.24, 8.14], [9.01, 0.78, 4.65], [2.22, 10.22, 1.74], [3.47, 9.64, 8.21], [8.5, 3.25, 0.11], [2.99, 4.5, 0.26], [6.42, 3.06, 6.68], [0.02, 5.26, 5.05], [6.41, 1.99, 1.18], [0.61, 3.84, 0.48], [4.65, 7.58, 5.21], [2.33, 2.47, 2.1], [1.77, 7.37, 7.94], [7.43, 4.64, 8.38], [2.69, 3.59, 4.37], [7.19, 9.13, 4.44], [8.55, 3.01, 5.19], [0.45, 0.57, 2.97], [3.11, 0.73, 10.25], [6.02, 7.37, 0.79], [8.79, 7.23, 5.04], [4.82, 1.35, 7.74], [4.23, 7.4, 7.49], [8.22, 0.9, 10.32], [6.61, 6.55, 4.53], [4.74, 2.01, 4.96], [0.73, 10.31, 5.25], [10.38, 2.66, 9.02], [5.41, 6.06, 9.14], [9.08, 5.25, 1.65], [1.05, 4.59, 2.68], [5.02, 10.08, 4.27], [9.96, 2.65, 2.27], [7.72, 3.58, 2.68]], "Si": [[3.83, 3.53, 6.53], [1.58, 8.82, 3.61], [1.5, 0.84, 8.64], [6.29, 3.95, 4.48], [0.82, 9.36, 7.36], [6.9, 0.79, 5.89], [6.62, 2.34, 9.22]]}}, "density": {"method": "The volume that VASP's r²SCAN gave after the learned potential's quench.", "known_error": "Against 31 measured amorphous metals it was 3% high on average, and its root-mean-square error in a change was 9%.", "g_per_cm3": 7.24}}